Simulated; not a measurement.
{"formula": "BiFeO3", "space_group": "R3c", "property": "core-level binding energy in X-ray photoemission", "of": {"line": "O 1s"}, "method": {"name": "r²SCAN+U (U = 2.5 eV on Fe) without the valence electrons' spin–orbit coupling, with a core electron taken out of one atom in a supercell of 80 atoms, and the valence electrons relaxed (ΔSCF)", "program": "dft", "known_error": "We have set no line with a U against a measurement. Without one, r²SCAN's own energies in crystals with a gap were usually too high, by up to 1.3 eV for a 1s line and 3.8 for others."}, "notes": ["The spins were started in the crystal's antiferromagnetic order.", "Counted from the valence band's top, an energy tells as much of that top as of the atom's charge, and a spectrum that is counted from the Fermi level would lie higher.", "The energies are the calculation's own, with no measured line to set their scale. In the supercell, the DFT code's search for a lower state of the electrons was off. Satellites, vibrations and surfaces are left out.", "The remaining notes are on the crystal's structure and ground state.", "In our tests on oxides, the gap in r²SCAN with a U missed measured ones by 0.5 eV on average, and was about as often too wide as too narrow.", "r²SCAN+U can choose the wrong magnetic order, or give one to a crystal that really has none."], "structure": {"cell": {"a": 5.587, "c": 13.907}, "sites": [["Bi", "6a", 0, 0, 0], ["Fe", "6a", 0, 0, 0.2207], ["O", "18b", 0.1094, 0.352, 0.2853]], "relaxed_in": "r²SCAN+U (U = 2.5 eV on Fe)", "starting_structure": "a measured one from the Crystallography Open Database"}, "values": {"binding_energy_from_the_valence_band_top_eV": 527.93, "counted_from": "the valence band's top"}, "ground_state": {"method": "r²SCAN+U", "program": "dft", "energy_above_hull_meV_per_atom": 4, "magnetic_order": "antiferromagnetic"}, "notes_on_the_results": {"notes": ["The same calculation in plain r²SCAN gives 528.12 eV.", "The hole leaves the supercell charged. The DFT code adds 0.25 eV for its periodic images, with the electrons' permittivity of 7.5 to 8.5 that it gives in PBEsol+U."]}, "run_times": {"this_property": ["r²SCAN+U single point (10 atoms, 72 k-points, spin-polarised): 11 s on 4 vCPUs (AMD EPYC).", "PBEsol+U DFPT permittivity and Born charges with their ground state (10 atoms, 196 k-points, 256-point k-mesh for the field's response in a reduced basis, spin-polarised): 2.9 min on 16 vCPUs (AMD EPYC).", "pydefect, image-charge correction: 3 s on 4 vCPUs (AMD EPYC).", "r²SCAN+U ΔSCF core-level binding energy from a ground state and a core-hole run (80 atoms, 9 k-points, spin-polarised): 4.6 min on 16 vCPUs (AMD EPYC).", "r²SCAN single point (10 atoms, 72 k-points, spin-polarised): 13 s on 4 vCPUs (AMD EPYC).", "r²SCAN ΔSCF core-level binding energy from a ground state and a core-hole run (80 atoms, 9 k-points, spin-polarised): 7.0 min on 16 vCPUs (Intel Xeon).", "Together these used 3.9 vCPU-hours."]}}